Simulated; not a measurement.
{"title": "A matched pair for the selective deposition of Ru: Ru(EtCp)₂, with CF₃COOH as the inhibitor, on Ru(0001) and on SiO₂", "precursor": "Ru(EtCp)₂ [bis(ethylcyclopentadienyl)ruthenium]", "inhibitor": "CF₃COOH [trifluoroacetic acid]", "co-reactant": "H₂ [hydrogen]", "series": ["Selective deposition: Ru(EtCp)₂ [bis(ethylcyclopentadienyl)ruthenium], after each inhibitor, on two surfaces. The first is bare Ru(0001), and the second is amorphous SiO₂ with 4.1 OH per nm²"], "method": "Plane-wave PAW DFT, on periodic slabs. Learned potentials quenched any glass and proposed the poses and paths, and r²SCAN+rVV10 refined the lowest, so it gives the structures, bond lengths and charges. The other functionals' energies are single points on those structures, with hybrids only where the slab has a gap. A lower pose or path may exist, and only a few sorts of first reaction were searched. On a layer those were up to three sorts at what is left of the surface, and one attack on the inhibitor.", "known_errors": "Such calculations failed our test of whether they predict a measured selectivity. A kinetic rule, which we fixed beforehand, turned their energies into a call of growth on one surface, on the other, or with no selectivity. It was right for 22 of 50 published cases (44%), where always saying “no selectivity” is right for 25. Of the 25 selective cases it got 6 and had 3 backwards, and it called 9 of the other 25 selective. Where all the functionals agreed it was right for 19 of 38. On 24 further cases it got 11, as does that same guess. This tests the slabs, the energies and that rule together, and says nothing of any one energy's accuracy. The simpler comparisons of rates that are given here weren't tested themselves, and neither they nor the methods' agreement should be read as a forecast of whether or where a film grows. Each surface is one small, ideal patch, which is taken to stay as it is. A rate is that of the most reactive site that was found, however scarce, so a face with few such sites can seem as reactive as one with many. Steps, grain boundaries, dirt, later reactions, the precursor's decomposition in the gas and the growth of nuclei are left out, so a ratio of first steps' rates isn't a film's selectivity. This method's transition states missed our check against measurements: r²SCAN+rVV10 put 18 of 19, mostly of small molecules on silicon and metals, lower against the gas than experiments do, and was off by 0.38 eV on average (76% of their mean size, or 3.7 decades in a rate at 250 °C), and rev-vdW-DF2 by 0.30 eV (59%). A second check judged r²SCAN+rVV10's mean errors by pass marks that we fixed beforehand. Its measurements are mostly of small molecules, and its desorptions mostly of weakly bound ones, near 200 K. The 55 free-energy barriers to desorption from metals were 22% off, mostly too high, which passes, but is no better than guessing one value for all (rev-vdW-DF2 was 30% off, mostly too low, and misses). Without Au and Ag r²SCAN+rVV10's error is 32%, which would miss. The 31 on bare oxides and graphite were 18% off, which passes (rev-vdW-DF2 was 29% off, and misses). The 20 prefactors of desorption were 1.5 decades off, mostly too high, which only just passes, but is no better than guessing one value for all. The 16 free-energy barriers to a first reaction on metals were 26% off, mostly too low, which misses (rev-vdW-DF2 was 26% off, mostly too low, and misses). The 14 free-energy barriers to a layer's decomposition on metals were 51% off, mostly too high, which misses, and is no better than guessing one value for all (rev-vdW-DF2 was 50% off, and misses). The worst was four times too high, in a perfect layer that left its fragments no free site, and 3 more layers gave no value. The 10 chances that a precursor reacts at a collision were 4.2 decades off, too high in 8, which misses, and is no better than guessing one value for all (rev-vdW-DF2 was 4.0 decades off, too high in 8, and misses). About half of those references are our estimates from the dose that saturates a face, whereas the calculation is for its best site. The 12 chances that H₂ or CH₄ reacts at a collision with a metal were 1.6 decades off, too high in 12, which passes (rev-vdW-DF2 was 1.0 decades off, too high in 10, and passes). The 43 full layers' densities were 27% off, which misses. On metals the outcome was right for 42 of 43 molecules that react on heating, and 18 of 27 that leave whole, which misses. Another 5 of its slowest cases hadn't ended. No rate was checked for a precursor of Mo, Ru or Hf, on a native oxide, or for any precursor on a layer. The SiO₂ slab isn't in its lowest form. The values here count from the slab as it was prepared, unless they say otherwise.", "definitions": "Energies are electronic ones, in eV, with no zero-point term. A binding energy, a top and a reaction energy count from the surface and the molecule apart, and are negative where they lie lower. A reaction's top is its highest saddle, or what stands in for one, and its products may lie higher still. Its barrier is that top above the whole molecule's bound state, as it's given. No barrier was searched between that state and the gas or a path's start, so the desorption barrier is taken as the binding's size. A reaction's values are those of the site where its path was followed, and its product may lie lower at another. A table of the fastest reaction's rates takes each method's own fastest at each temperature. But on a layer each reaction's way in from the gas was followed too, and gives the top where it's the harder step. A layer's loss counts from the intact layer, with any co-reactant apart. It's that of one of the better-held molecules, so a weaker one may go sooner, and the last ones later. A method that has no value for it is given r²SCAN+rVV10's in the fates. Those and the uptakes are a freshly dosed layer's, before any co-reactant. A star marks what is bound to the surface, and ·H a molecule or ligand that has taken up a hydrogen.", "rates": {"about": "Rates are by transition-state theory, from each named method's energies on r²SCAN+rVV10's structures, with a value for each temperature. The spread is the range of the methods' logarithms. rev-vdW-DF2 and optB88-vdW are close kin, so their agreement shows little. Gases are ideal, with their translation, rigid rotation, symmetry number and spin. Calculated vibrations are r²SCAN+rVV10's harmonic ones, of the whole molecule and of the surface's light atoms that it engages. A small imaginary one counts as real, and any under 50 cm⁻¹ is raised to that. Estimated vibrations come from a rule of ours, which turns a gas's rigid motions into soft vibrations and is fitted to calculated ones, so their prefactors are only typical ones. On 919 calculated states, most of them outside that fit, it misses the free energy's thermal part by 12% on average (about 13-fold in a rate at 280 °C), and by far more with bulky ligands, so it's shifted to match a like calculated state where there is one. For a bulky precursor that is bonded or reacting on an insulator's layer, that shift instead comes from fits of ours to how tightly its structure is held, made on about 4,000 calculated states. With each face left out in turn, they miss those states' thermal part by 5% on average (about threefold in a rate at 250 °C). They're less sure in the most crowded states, and at a top that is no saddle. On a conductor's layer the same fits are used, and are less sure, since they were made on insulators. They're corrected there by half of their mean miss on the clean face, for that precursor or else for others. Every site is taken to cover 0.2 nm², to match the calculated one, to ignore its neighbours and to trap each molecule that strikes it while it's empty. Desorption follows from that by detailed balance. “At once” marks a constant over kT/h, about 10¹³ s⁻¹, where this theory fails and no spread is given. A reaction's rate is how fast an unreacted site is converted for good, if that were its only reaction. A product can fall back until its by-product leaves, or until a further step uses it up, which is assumed to take a second. Only the time that a site spends unreacted is counted, so a rate can exceed that step's. A layer's group that leaves as a molecule counts as lost only once it's in the gas. An H atom that splits off an arriving molecule on a metal is assumed not to return. The rate includes the wait for a molecule, so it can't exceed the collisions, and methods that all reach that limit may still differ on the barrier. Tunnelling, other conformers and a weakly bound molecule's free gliding are left out, so the spread isn't the whole error. These are single steps on an ideal face, and not rates of growth.", "celsius": [150, 250, 350], "pressures_Pa": {"precursor": 10, "inhibitor": 100, "co-reactant": 100}}, "surfaces": {"Ru(0001)": {"is": "bare Ru(0001)", "work_function_eV": {"r²SCAN+rVV10": 5.15}}, "SiO₂": {"is": "amorphous SiO₂ with 4.1 OH per nm²", "note": "This is one patch of 1.5 nm² of one glass, whose sites differ from each other and from other patches'. It has strained small rings, and hollows about 5 Å deep.", "slab's_band_edges_from_the_vacuum_eV": {"r²SCAN+rVV10": {"highest_filled": -8.15, "lowest_empty": -1.93}, "HSE06-D3(BJ)": {"highest_filled": -9.09, "lowest_empty": -1.75}}}}, "precursor_on_the_clean_surfaces": {"Ru(0001)": {"cell": "1.01 nm², 64 atoms before the gas, 3×3 k-points and 510 eV", "doubts": ["Some of these results are doubtful; see the notes after them."], "whole_molecule": {"held_by": "3 bonds between its Ru and the face's Ru and 5 bonds between its C and the face's Ru", "shortest_distances_Å": {"its Ru to the face's Ru": 2.56, "its C to the face's Ru": 2.14}, "its_most_stretched_bond": "Ru–C, by 114%", "bader_charge_of_the_bound_molecule_e": -0.38, "binding_energy_eV": {"r²SCAN+rVV10": -3.15, "rev-vdW-DF2": -2.7, "optB88-vdW": -2.62, "spread": "0.53 eV (17%)"}, "vibrations": "calculated", "desorption": {"log10_prefactor_per_second_at_250_C": 18.1, "log10_rate_constant_per_second": {"r²SCAN+rVV10": [-20.3, -13.0, -8.0], "rev-vdW-DF2": [-15.0, -8.6, -4.3], "optB88-vdW": [-14.0, -7.9, -3.7], "spread": [6.3, 5.1, 4.3]}}}, "fastest_reaction_by_r²SCAN+rVV10_at_250_C": {"equation": "Ru(EtCp)₂ → C₁₄H₁₇Ru* + H*, by C–H scission", "doubts": ["Its top is the highest structure on the lowest way through all that DFT's search calculated, and may be no true saddle.", "Some of these results are doubtful; see the notes after them."], "sort": "scission of one of its C–H bonds", "lengths_at_its_top_Å": {"C–H, parting": 1.44}, "bader_charge_of_the_gas's_atoms_at_its_end_e": -0.59, "reaction_energy_eV": {"r²SCAN+rVV10": -3.94, "rev-vdW-DF2": -3.44, "optB88-vdW": -3.31, "spread": "0.63 eV (16%)"}, "vibrations": "calculated", "log10_prefactor_per_second_at_250_C": 13.0, "notes_on_the_results": {"doubts": ["An approximate top stands in for its transition state, so its rate is rough.", "On its path the molecule comes near its periodic image, so the values include that contact."]}}, "other_reactions": [{"equation": "Ru(EtCp)₂ → Ru(EtCp)* + EtCp*", "no_result": "DFT followed it, but its top, its product or its rate was unsound, so its values are left out. As calculated it wasn't clearly faster than those that are given, though it might be."}], "notes_on_the_results": {"doubts": ["The bound molecule comes within 2.3 Å of its periodic image, so its energy includes that contact.", "The bound molecule has a bond far longer than in the gas (Ru–C, by 114%), so it's only loosely called whole. Its binding, and the barriers that count from it, are those of a molecule that has already opened or partly come apart."]}}, "SiO₂": "It isn't given here."}, "inhibitor_on_the_clean_surfaces": {"Ru(0001)": {"cell": "1.01 nm², 64 atoms before the gas, 3×3 k-points and 570 eV", "whole_molecule": {"held_by": "1 bond between its C and the face's Ru and 2 bonds between its O and the face's Ru", "shortest_distances_Å": {"its C to the face's Ru": 2.12, "its O to the face's Ru": 2.05}, "its_most_stretched_bond": "C–O, by 13%", "bader_charge_of_the_bound_molecule_e": -0.82, "binding_energy_eV": {"r²SCAN+rVV10": -1.41, "rev-vdW-DF2": -1.08, "optB88-vdW": -1.12, "spread": "0.33 eV (23%)"}, "vibrations": "calculated", "desorption": {"log10_prefactor_per_second_at_250_C": 18.3, "log10_rate_constant_per_second": {"r²SCAN+rVV10": [2.0, 5.2, 7.3], "rev-vdW-DF2": [6.0, 8.3, 9.9], "optB88-vdW": [5.5, 7.9, 9.6], "spread": [4.0, 3.1, 2.6]}}}, "fastest_reaction_by_r²SCAN+rVV10_at_250_C": {"equation": "CF₃COOH → O₂CCF₃* + H*", "doubts": ["Some of these results are doubtful; see the notes after them."], "sort": "scission of its O–H bond", "lengths_at_its_top_Å": {"O–H, parting": 1.38}, "bader_charge_of_the_gas's_atoms_at_its_end_e": -0.95, "vibrations": "calculated", "log10_prefactor_per_second_at_250_C": 14.3, "notes_on_the_results": {"doubts": ["Its reaction energy is that of a lower form of the product, to which no way was calculated."]}}}, "SiO₂": {"cell": "1.45 nm², 101 atoms before the gas, 1×1 k-points and 570 eV", "whole_molecule": {"held_by": "1 hydrogen bond between its H and the face's O and 1 hydrogen bond between its O and the face's H", "shortest_distances_Å": {"its H to the face's O": 1.69, "its O to the face's H": 1.75}, "its_most_stretched_bond": "O–H, by 3%", "bader_charge_of_the_bound_molecule_e": -0.03, "binding_energy_eV": {"r²SCAN+rVV10": -1.03, "rev-vdW-DF2": -0.92, "optB88-vdW": -1.11, "HSE06-D3(BJ)": -0.98, "ωB97M-V": -0.98, "spread": "0.19 eV (18%)"}, "vibrations": "calculated", "desorption": {"log10_prefactor_per_second_at_250_C": 17.8, "log10_rate_constant_per_second": {"r²SCAN+rVV10": [6.7, 8.9, 10.3], "rev-vdW-DF2": [8.0, 9.9, 11.1], "optB88-vdW": [5.7, 8.0, 9.6], "HSE06-D3(BJ)": [7.4, 9.4, 10.7], "ωB97M-V": [7.3, 9.3, 10.7], "spread": [2.3, 1.9, 1.5]}}}, "fastest_reaction_by_r²SCAN+rVV10_at_250_C": {"equation": "OH* + CF₃COOH → O₂CCF₃* + H₂O", "sort": "condensation of its O–H with the face's O–H group", "lengths_at_its_top_Å": {"O–H, parting": 1.35, "Si–O, parting": 1.81, "H–O, forming": 1.08, "Si–O, forming": 1.92}, "reaction_energy_with_the_by_product_in_the_gas_eV": {"r²SCAN+rVV10": 0.11, "rev-vdW-DF2": 0.14, "optB88-vdW": 0.03, "HSE06-D3(BJ)": 0.11, "ωB97M-V": 0.08, "spread": "0.11 eV (100%)"}, "the_same_with_the_product_settled_to_a_lower_form_which_the_rates_do_not_use_eV": {"r²SCAN+rVV10": -0.07, "rev-vdW-DF2": -0.05, "optB88-vdW": -0.14, "HSE06-D3(BJ)": -0.09, "ωB97M-V": -0.08, "spread": "0.09 eV"}, "desorption_barrier_of_the_by_product_eV": {"r²SCAN+rVV10": 0.67, "rev-vdW-DF2": 0.6, "optB88-vdW": 0.65, "HSE06-D3(BJ)": 0.63, "ωB97M-V": 0.59, "spread": "0.08 eV (12%)"}, "vibrations": "calculated", "log10_prefactor_per_second_at_250_C": 11.6}, "other_reactions": [{"equation": "CF₃COOH → O₂CCF₃* + H*, opening one of the face's Si–O bonds", "doubts": ["Some of these results are doubtful; see the notes after them."], "notes_on_the_results": {"doubts": ["At 250 °C its product mostly falls back.", "A path with a saddle 0.30 eV lower was passed over, for its poorer product or its other stages.", "Its reaction energy is that of a lower form of the product, to which no way was calculated."]}}]}}, "inhibitor_layers": {"Ru(0001)": {"form": "a layer of C₂O₂F₃ from CF₃COOH, held by O–Ru bonds (CF₃COOH → C₂O₂F₃* + ½ H₂)", "molecules_in_the_cell": 10, "molecules_per_nm2": 6.3, "height_Å": 4.9, "bonds_to_the_face": {"O–Ru": {"for_each_molecule": 2.0, "mean_Å": 2.09}}, "share_of_the_face_hidden_from_above": 0.99, "widest_opening_from_above_Å": 0.3, "widest_opening_with_one_missing_Å": 2.1, "energy_of_adding_the_first_eV": {"r²SCAN+rVV10": -1.59, "rev-vdW-DF2": -1.36, "optB88-vdW": -1.47, "spread": "0.23 eV (14%)"}, "loss_by_heat": {"equation": "C₂F₃O₂* → C₂F₃O* + O*", "doubts": ["An acid's layer on a metal may also decompose by C–F scission, which wasn't searched, and so may go far sooner than this.", "Some of these results are doubtful; see the notes after them."], "reaction_energy_eV": {"r²SCAN+rVV10": 0.89, "rev-vdW-DF2": 0.87, "optB88-vdW": 0.9, "spread": "0.03 eV (3%)"}, "vibrations": "calculated and estimated", "log10_rate_of_crossing_its_top_per_molecule_per_second": {"r²SCAN+rVV10": [-2.6, 0.4, 2.5], "rev-vdW-DF2": [-1.4, 1.4, 3.3], "optB88-vdW": [-2.1, 0.8, 2.8], "spread": [1.2, 1.0, 0.8]}, "notes_on_the_results": {"doubts": ["By r²SCAN+rVV10 at 250 °C its product mostly falls back, so its rate of crossing is an upper limit on its decomposing by this path.", "In C₂F₃O₂* → C₂F₃O* + O* nothing was followed to the gas. Its products lie where the path ended, which may be far above their lowest places. So the molecule may decompose nearly as fast as it crosses that top.", "The layer is crowded, in that its weakest molecule gains 0.7 eV less than a lone one in r²SCAN+rVV10. Any one molecule's loss can relieve that, so a fast loss may only thin the layer."]}}}, "SiO₂": {"form": "a layer of C₂O₂F₃ from CF₃COOH, held by O–Si bonds, in place of some of the face's OH (CF₃COOH + OH* → C₂O₂F₃* + H₂O)", "molecules_in_the_cell": 5, "molecules_per_nm2": 3.4, "height_Å": 2.2, "bonds_to_the_face": {"O–Si": {"for_each_molecule": 1.0, "mean_Å": 1.66}}, "hydrogen_bonds": {"the face's O–H to its O": {"for_each_molecule": 0.2, "mean_Å": 1.77}}, "share_of_the_face_hidden_from_above": 0.7, "widest_opening_from_above_Å": 3.2, "widest_opening_with_one_missing_Å": 4.5, "face's_protons_left_in_the_cell": {"O–H": 1}, "energy_of_adding_the_first_eV": {"r²SCAN+rVV10": -0.07, "rev-vdW-DF2": -0.05, "optB88-vdW": -0.14, "HSE06-D3(BJ)": -0.09, "ωB97M-V": -0.08, "spread": "0.09 eV"}, "loss_by_heat": {"equation": "C₂F₃O₂* + H* → CF₃COOH", "doubts": ["Some of these results are doubtful; see the notes after them."], "reaction_energy_with_the_by_product_in_the_gas_eV": {"r²SCAN+rVV10": 1.47, "rev-vdW-DF2": 1.15, "optB88-vdW": 1.31, "HSE06-D3(BJ)": 1.39, "ωB97M-V": 1.44, "spread": "0.32 eV (22%)"}, "vibrations": "calculated", "log10_rate_per_molecule_per_second": {"rev-vdW-DF2": [5.5, 7.8, 8.8], "optB88-vdW": [3.5, 6.3, 8.0], "HSE06-D3(BJ)": [2.6, 5.5, 7.2], "ωB97M-V": [2.0, 5.0, 6.7]}, "notes_on_the_results": {"doubts": ["Another proposed path, which might be lower, came to nothing in DFT.", "The step C₂F₃O₂* + H* → CF₃COOH uses up a cell's 1 remaining acidic H, so by itself it can take at most 1 of its 5 molecules, and only thins the layer.", "The layer is crowded, in that its weakest molecule gains 0.3 eV less than a lone one in r²SCAN+rVV10. Any one molecule's loss can relieve that, so a fast loss may only thin the layer."]}}, "loss_by_H₂": {"equation": "C₂F₃O₂* + H₂ → CF₃COOH + H*", "doubts": ["Some of these results are doubtful; see the notes after them."], "reaction_energy_with_the_by_product_in_the_gas_eV": {"r²SCAN+rVV10": 1.09, "rev-vdW-DF2": 0.88, "optB88-vdW": 1.1, "HSE06-D3(BJ)": 0.84, "ωB97M-V": 1.04, "spread": "0.26 eV (24%)"}, "vibrations": "calculated", "log10_rate_per_molecule_per_second": {"r²SCAN+rVV10": [-19.0, -14.8, -12.0], "rev-vdW-DF2": [-18.2, -14.2, -11.4], "optB88-vdW": [-19.4, -15.1, -12.3], "HSE06-D3(BJ)": [-18.9, -14.7, -11.9], "ωB97M-V": [-21.6, -16.9, -13.7], "spread": [3.4, 2.7, 2.3]}, "notes_on_the_results": {"doubts": ["The layer is crowded, in that its weakest molecule gains 0.3 eV less than a lone one in r²SCAN+rVV10. Any one molecule's loss can relieve that, so a fast loss may only thin the layer."]}}}}, "precursor_on_a_full_layer": {"Ru(0001)": {"note": "These take the layer as given, though r²SCAN+rVV10 doesn't show it to stay at 250 or 350 °C.", "cell": "1.57 nm², with 170 atoms in the slab and its layer, 2×2 k-points and a cutoff of 570 eV", "not_searched": ["The clean face's reaction Ru(EtCp)₂ → Ru(EtCp)* + EtCp* wasn't searched here."], "whole_molecule": {"held_by": "no bond or hydrogen bond, going by distances", "shortest_distances_Å": {"its H to an inhibitor's F": 2.36}, "height_of_its_Ru_above_the_undisturbed_layer's_highest_heavy_atom_Å": 3.6, "bader_charge_of_the_bound_molecule_e": 0.37, "binding_energy_eV": {"r²SCAN+rVV10": -0.85, "rev-vdW-DF2": -0.73, "optB88-vdW": -1.08, "spread": "0.35 eV (41%)"}, "vibrations": "estimated", "desorption": {"log10_prefactor_per_second_at_250_C": 18.2, "log10_rate_constant_per_second": {"r²SCAN+rVV10": [9.5, 11.2, 12.3], "rev-vdW-DF2": [10.9, 12.3, "at once"], "optB88-vdW": [6.7, 8.9, 10.4], "spread": [4.2, 3.4, null]}}}}, "SiO₂": {"note": "These take the layer as given, though r²SCAN+rVV10 doesn't show it to stay at 150 or 250 or 350 °C.", "cell": "1.45 nm², with 126 atoms in the slab and its layer, 1×1 k-points and a cutoff of 570 eV", "doubts": ["Some of these results are doubtful; see the notes after them."], "whole_molecule": {"held_by": "no bond or hydrogen bond, going by distances", "shortest_distances_Å": {"its H to an inhibitor's F": 2.51}, "height_of_its_Ru_above_the_undisturbed_layer's_highest_heavy_atom_Å": 0.2, "bader_charge_of_the_bound_molecule_e": 0.05, "binding_energy_eV": {"r²SCAN+rVV10": -0.72, "rev-vdW-DF2": -0.62, "optB88-vdW": -0.98, "HSE06-D3(BJ)": -0.68, "ωB97M-V": -0.76, "spread": "0.36 eV (50%)"}, "vibrations": "estimated", "desorption": {"log10_prefactor_per_second_at_250_C": 18.2, "log10_rate_constant_per_second": {"r²SCAN+rVV10": [11.0, 12.4, "at once"], "rev-vdW-DF2": [12.1, "at once", "at once"], "optB88-vdW": [7.9, 9.9, 11.2], "HSE06-D3(BJ)": [11.5, 12.8, "at once"], "ωB97M-V": [10.5, 12.0, 13.0], "spread": [4.2, null, null]}}}, "notes_on_the_results": {"doubts": ["The bound precursor comes within 2.4 Å of its periodic image, so its energy includes that contact."]}}}, "precursor_on_a_layer_with_one_molecule_missing": {"Ru(0001)": {"note": "These take the layer as given, though r²SCAN+rVV10 doesn't show it to stay at 250 or 350 °C.", "cell": "1.57 nm², with 163 atoms in the slab and its layer, 2×2 k-points and a cutoff of 570 eV", "doubts": ["Some of these results are doubtful; see the notes after them."], "not_searched": ["The clean face's reaction Ru(EtCp)₂ → Ru(EtCp)* + EtCp* wasn't searched here."], "whole_molecule": {"held_by": "no bond or hydrogen bond, going by distances", "shortest_distances_Å": {"its H to an inhibitor's F": 2.4}, "height_of_its_Ru_above_the_undisturbed_layer's_highest_heavy_atom_Å": 3.2, "bader_charge_of_the_bound_molecule_e": 0.37, "binding_energy_eV": {"r²SCAN+rVV10": -0.94, "rev-vdW-DF2": -0.84, "optB88-vdW": -1.2, "spread": "0.36 eV (38%)"}, "vibrations": "estimated", "desorption": {"log10_prefactor_per_second_at_250_C": 18.2, "log10_rate_constant_per_second": {"r²SCAN+rVV10": [8.3, 10.2, 11.5], "rev-vdW-DF2": [9.5, 11.2, 12.3], "optB88-vdW": [5.3, 7.8, 9.4], "spread": [4.2, 3.4, 2.9]}}}, "fastest_reaction_by_r²SCAN+rVV10_at_250_C": {"equation": "Ru(EtCp)₂ → C₁₄H₁₇Ru* + H*, by C–H scission", "doubts": ["Some of these results are doubtful; see the notes after them."], "sort": "scission of one of its C–H bonds", "lengths_at_its_top_Å": {"C–H, parting": 1.73}, "reaction_energy_eV": {"r²SCAN+rVV10": 0.16, "rev-vdW-DF2": 0.79, "optB88-vdW": 0.45, "spread": "0.63 eV (394%)"}, "vibrations": "estimated", "log10_prefactor_per_second_at_250_C": 12.2, "notes_on_the_results": {"doubts": ["By r²SCAN+rVV10 at 250 °C its H could return within a second, so its rate holds only if that H is carried off.", "The search moved inhibitors by up to 2.4 Å across the face, and the energies include that. No barrier to those moves was calculated, so the layer may block more than this shows."]}}, "notes_on_the_results": {"doubts": ["The search moved inhibitors by up to 2.1 Å across the face, and the energies include that. No barrier to those moves was calculated, so the layer may block more than this shows."]}}, "SiO₂": {"note": "These take the layer as given, though r²SCAN+rVV10 doesn't show it to stay at 150 or 250 or 350 °C.", "cell": "1.45 nm², with 121 atoms in the slab and its layer, 1×1 k-points and a cutoff of 570 eV", "whole_molecule": {"held_by": "no bond or hydrogen bond, going by distances", "shortest_distances_Å": {"its H to the face's O": 2.54}, "height_of_its_Ru_above_the_undisturbed_layer's_highest_heavy_atom_Å": -0.7, "bader_charge_of_the_bound_molecule_e": 0.05, "binding_energy_eV": {"r²SCAN+rVV10": -0.85, "rev-vdW-DF2": -0.72, "optB88-vdW": -1.14, "HSE06-D3(BJ)": -0.79, "ωB97M-V": -0.94, "spread": "0.42 eV (49%)"}, "vibrations": "estimated", "desorption": {"log10_prefactor_per_second_at_250_C": 18.2, "log10_rate_constant_per_second": {"r²SCAN+rVV10": [9.5, 11.2, 12.3], "rev-vdW-DF2": [11.0, 12.4, "at once"], "optB88-vdW": [6.0, 8.3, 9.9], "HSE06-D3(BJ)": [10.1, 11.7, 12.7], "ωB97M-V": [8.4, 10.3, 11.6], "spread": [5.0, 4.1, null]}}}}}, "comparison": {"about": "These are calculated steps on ideal slabs, and no forecast of whether or where a film grows, even where the methods agree. A rule that we built on such steps called 22 of 50 published cases of selective deposition rightly (44%), where always saying “no selectivity” gets 25. What follows comes from the same states as the rates above. The precursor's uptake is how often an empty site gains it for at least a second. Where the bound molecule stays that long, every collision is assumed to count, less any that a calculated saddle before that state turns back. Otherwise it's the collisions times the chance of its likeliest reaction that leaves its central atom there. It has a range where a product can fall back or carry that atom off, or where the whole molecule, if it ignored its neighbours, would fill most sites but leaves within a second, as the further step that uses that state up takes a second or no time. Where r²SCAN+rVV10 has a by-product leave within that second, its calculated exit is the further step, and gives no range. By our own criterion the inhibitor stays where a lone molecule takes the layer's form within 100 s at 100 Pa, and then can't return to the gas within a second. A form that loses an H to a metal, or an acidic one to a bare metallic nitride's N or a metal's adsorbed O (whose hop to the metal is assumed), stays instead unless it's over 0.2 eV uphill in free energy, with that H adsorbed or gone as H₂ at 0.1 Pa, and always where we lack the H's energy. The layer is then taken to be complete, unless heat removes one of its molecules, or takes one over the top of a scission on a metal (other than a β hydrogen's), within a second, which may only thin it, and the precursor then has no rate. Nor has it where a form that wouldn't last crosses such a top, or loses one of two fragments other than H, sooner than it returns to the gas. Otherwise, where no form stays the surface is taken to be clean, though a few molecules may still break there, and where only another form does, whose layer wasn't calculated, the precursor has no rate. A layer is full by our own cut-off on what a further molecule gains, and a missing molecule's site is as it was before the inhibitor came. Further bonds, cross-links and reactions of a molecule's leftover ligands are left out, and only a few sorts of loss were searched. A form that has given off a by-product is assumed not to return, though on a hydroxylated oxide it might, by taking a neighbouring OH's proton.", "the_inhibitor's_fate": {"Ru(0001)": {"note": "These leave out a possible way of decomposing, which wasn't searched.", "r²SCAN+rVV10": ["stays", "thins or decomposes", "thins or decomposes"], "rev-vdW-DF2": ["stays but may not fill its layer", "thins or decomposes", "thins or decomposes"], "optB88-vdW": ["stays", "thins or decomposes", "thins or decomposes"]}, "SiO₂": {"r²SCAN+rVV10": ["reacts too slowly to stay", "reacts too slowly to stay", "is thinned by heat"], "rev-vdW-DF2": ["reacts too slowly to stay", "reacts too slowly to stay", "reacts too slowly to stay"], "optB88-vdW": ["reacts too slowly to stay", "is thinned by heat", "is thinned by heat"], "HSE06-D3(BJ)": ["reacts too slowly to stay", "reacts too slowly to stay", "reacts too slowly to stay"], "ωB97M-V": ["reacts too slowly to stay", "reacts too slowly to stay", "reacts too slowly to stay"]}}, "at_250_C": {"the inhibitor": "By r²SCAN+rVV10, on Ru(0001) the inhibitor thins or decomposes, and on SiO₂ it reacts too slowly to stay. On Ru(0001) heat breaks up a better-held molecule of the layer in very roughly 10^0 s (C₂F₃O₂* → C₂F₃O* + O*, +0.9 eV), though its fragments may rejoin. What that leaves can differ from the calculated gap. On SiO₂ the inhibitor would react in about 10^2.0 s, so a longer dose or a slightly lower barrier would leave some of it. By optB88-vdW, on SiO₂ it is thinned by heat."}}}